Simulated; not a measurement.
{"formula": "Cs2PdBr2F2", "space_group": "Pmm2", "property": "band gap", "method": {"name": "HSE06, without phonons or spin–orbit coupling, but for the values that name the coupling", "program": "dft", "known_error": "We have no test on such crystals, and in our tests on nine compounds of Pd, Pt or Ir without moments, none an oxide, fluoride or chloride, HSE06 missed the measured gap by 0.3 eV on average, either way."}, "notes": ["If this gap lies between the filled and the empty d levels of Pd, excitations within that shell can absorb light far below it.", "Coordinates of k are in the reciprocal axes of the conventional cell."], "structure": {"cell": {"a": 4.197, "b": 7.092, "c": 7.103}, "sites": [["Cs", "1a", 0, 0, 0], ["Cs", "1b", 0, 0.5, 0.3291], ["Pd", "1c", 0.5, 0, 0.4332], ["Br", "2h", 0.5, 0.2453, 0.6653], ["F", "2h", 0.5, 0.2, 0.2284]], "relaxed_in": "r²SCAN+rVV10", "starting_structure": "a calculated one from the Open Quantum Materials Database"}, "values": {"band_gap_eV": 2.98, "gap_type": "indirect", "valence_top_at": "zone-boundary point k = (0, 0, 0.5)", "conduction_bottom_at": "zone-boundary point k = (0, 0.5, 0.5)", "least_direct_gap_eV": 3.08, "least_direct_gap_at": "zone-boundary point k = (0, 0.5, 0.5)", "band_gap_with_spin_orbit_eV": 2.91}, "ground_state": {"method": "r²SCAN+rVV10", "program": "dft", "energy_above_hull_meV_per_atom": 22, "band_gap_eV": 1.68, "magnetic_order": "none"}, "notes_on_the_results": {"notes": ["The gap with spin–orbit coupling is HSE06's, less the 0.07 eV that the coupling takes from the gap in r²SCAN on this structure."]}, "run_times": {"this_property": ["HSE06 single point with band energies (7 atoms, 54 k-points, bands at 8 k-points): 15 s on 16 vCPUs (Intel Xeon).", "r²SCAN single point, 2 runs (7 atoms): 11 s (54 k-points) and 28 s (180 k-points) on 4 vCPUs (Intel Xeon).", "r²SCAN single point with band energies, 2 runs (7 atoms, 54 k-points): 26 s (bands at 8 k-points) and 58 s (bands at 69 k-points) on 4 vCPUs (Intel Xeon).", "r²SCAN+SOC single point with band energies (7 atoms, 54 k-points, with a search for the band edges over many further k-points): 30 s on 16 vCPUs (Intel Xeon).", "Together these used 20 vCPU-minutes.", "Of these, the runs added for a study of the band edges with spin–orbit coupling (methods run: r²SCAN, r²SCAN+SOC) used 16 vCPU-minutes.", "A calculation may also rest on runs that weren't added for it."]}}